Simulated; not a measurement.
{"formula": "Ba3In2Ga2", "space_group": "C2/m", "property": "relaxed structure and formation energy", "method": {"name": "r²SCAN", "program": "dft", "known_error": "On alloys and other crystals with few anions or none in our tests, it missed measured formation enthalpies by 0.05 eV per atom and volumes by 1.5% on average. Its competing phases and elements may have used any of our builds. Put on one zero, their energies agreed within 0.13 meV per atom in nine of ten, but about one magnetic run in fifty ended in another state."}, "notes": ["A learned potential took the relaxation's first steps, and DFT finished it. No distortion of lower symmetry was looked for, except any that an order of spins or orbitals brings, so the crystal may be unstable against one.", "The hull is built from a list of measured and predicted phases of these elements, in the same method. Most of those were relaxed by a learned potential and then loosely by DFT, which in a few left the potential's cell as it was.", "The states at the Fermi level are averaged over about 0.1 eV.", "A label such as Ba1 counts that element's sites, in the structure's order.", "The formation energy is relative to bcc Ba, tetragonal In and α-Ga.", "Our list of phases has no other structure of this formula, so none was compared."], "structure": {"cell": {"a": 13.148, "b": 4.461, "c": 9.397, "beta": 116.37}, "sites": [["Ba", "2a", 0, 0, 0], ["Ba", "4i", 0.1956, 0, 0.6492], ["In", "4i", 0.4873, 0, 0.6693], ["Ga", "4i", 0.297, 0, 0.0622]], "relaxed_in": "r²SCAN", "before_relaxation": {"source": "a calculated one from the Alexandria database", "space_group": "C2/m", "cell": {"a": 13.214, "b": 4.491, "c": 9.447, "beta": 116.11}, "sites": [["Ba", "2a", 0, 0, 0], ["Ba", "4i", 0.1968, 0, 0.6511], ["In", "4i", 0.4853, 0, 0.6667], ["Ga", "4i", 0.2981, 0, 0.0629]]}}, "values": {"formation_energy_eV_per_atom": -0.542, "energy_above_hull_meV_per_atom": 36, "cohesive_energy_eV_per_atom": 2.91, "band_gap_eV": 0.0, "states_at_fermi_level_per_eV_per_atom": 0.53, "unenhanced_sommerfeld_coefficient_mJ_per_K2_per_mol_of_atoms": 1.25, "density_g_per_cm3": 5.25, "volume_Å3_per_atom": 35.27, "magnetic_order": "none", "dimensions_of_bonding": 3, "is_polar": false, "nearest_neighbours_Å": {"Ga–Ga": 2.57, "In–Ga": 2.84, "Ba–Ga": 3.48}, "neighbours": {"Ba1": "6 Ga (2 at 3.68 and 4 at 3.72 Å), 4 In at 3.77 Å and 6 Ba (2 at 4.46 and 4 at 4.49 Å)", "Ba2": "3 Ga (2 at 3.48 and 1 at 3.50 Å), 5 In (2 at 3.60, 2 at 3.65 and 1 at 3.76 Å) and 6 Ba (2 at 4.30, 2 at 4.46 and 2 at 4.49 Å)", "In": "1 Ga at 2.84 Å, 1 In at 3.34 Å and 7 Ba at 3.60 to 3.77 Å", "Ga": "2 Ga at 2.57 Å (121° apart), 1 In at 2.84 Å and 6 Ba at 3.48 to 3.72 Å"}, "lowest_mixture_of_other_formulas": [{"formula": "BaIn", "space_group": "Cmcm", "share_of_atoms": 0.571, "formation_energy_eV_per_atom": -0.579, "structure_is_from": "the Materials Project"}, {"formula": "BaGa2", "space_group": "P6/mmm", "share_of_atoms": 0.429, "formation_energy_eV_per_atom": -0.577, "structure_is_from": "the Materials Project"}], "energy_above_that_mixture_meV_per_atom": 36}, "notes_on_the_results": {"notes": ["No lower state came from starting with parallel or opposed spins."]}, "run_times": {"relaxation_and_ground_state": ["The learned potential PET-MAD, first guess at the structure, which DFT may not use (7 atoms): 12 s on 4 vCPUs (AMD EPYC).", "r²SCAN single point, 7 runs (7 atoms): from 11 s (144 k-points, light settings) to 37 s (144 k-points, spin-polarised, light settings) on 4 vCPUs (AMD EPYC), summing to 2.3 min.", "r²SCAN single point, 3 runs (14 atoms, spin-polarised, light settings): from 12 s (80 k-points) to 15 s (72 k-points) on 16 vCPUs (AMD EPYC), summing to 40 s.", "r²SCAN relaxation, 2 runs (7 atoms, 6 steps): 14 s (189 k-points) and 25 s (432 k-points) on 16 vCPUs (AMD EPYC).", "r²SCAN single point with band energies (7 atoms, 200 k-points, bands at 239 k-points): 11 s on 16 vCPUs (AMD EPYC).", "Together these used 34 vCPU-minutes."]}}